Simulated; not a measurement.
{"formula": "CoPt3O6", "space_group": "Cmmm", "property": "magnetic ground state among collinear orders", "method": {"name": "r²SCAN+U (U = 2.3 eV on Co)", "program": "dft", "known_error": "On oxides and halides with a U in our tests, it told rightly whether a magnet has a net moment or is an antiferromagnet in 158 of 184, missed measured ordered moments by 0.3 μB on average, and gave an order to 10 of 11 that really have none."}, "notes": ["The moments are spins alone, and a site's is that within a sphere whose radius is about 0.4 of its atom's shortest bond.", "The values with spin–orbit coupling rest on a further run, with no atom moved and the spins started along c. All the others leave it out.", "In our tests on oxides, the gap in r²SCAN with a U missed measured ones by 0.5 eV on average, and was about as often too wide as too narrow."], "caution": "Some of these results are doubtful; see the notes after them.", "structure": {"cell": {"a": 7.067, "b": 9.928, "c": 3.187}, "sites": [["Co", "2a", 0, 0, 0], ["Pt", "2b", 0.5, 0, 0], ["Pt", "4f", 0.25, 0.25, 0.5], ["O", "4j", 0, 0.1482, 0.5], ["O", "8p", 0.2133, 0.3725, 0]], "relaxed_in": "r²SCAN+U (U = 2.3 eV on Co)", "starting_structure": "a calculated one from the Materials Project"}, "values": {"magnetic_order": "antiferromagnetic", "kind_of_order_is_decided_in_this_method": true, "net_moment_μB_per_formula_unit": 0.0, "site_moments_μB": {"Co": [2.66, -2.66]}, "with_spin_orbit": {"sizes_of_spin_moments_μB": {"Co": 2.66}}, "without_it_on_the_same_k_points": {"sizes_of_spin_moments_μB": {"Co": 2.66}}, "list_of_orders": [{"order": "the ground state's order (spins opposed in all of the Co–Co pairs at 3.19 Å and all at 6.09 Å)", "energy_meV_per_magnetic_atom": -3.6}, {"order": "spins opposed in half of the Co–Co pairs at 3.19 Å and all at 6.09 Å", "energy_meV_per_magnetic_atom": -2.7}, {"order": "spins opposed in all of the Co–Co pairs at 3.19 Å and half at 6.09 Å", "energy_meV_per_magnetic_atom": -2.4}, {"order": "spins opposed in all of the Co–Co pairs at 3.19 Å and none at 6.09 Å", "energy_meV_per_magnetic_atom": -1.5}, {"order": "parallel spins", "energy_meV_per_magnetic_atom": 0}]}, "ground_state": {"method": "r²SCAN+U", "program": "dft", "energy_above_hull_meV_per_atom": 0}, "notes_on_the_results": {"notes": ["By their coarse meshes of k-points, the list's energies can be several meV off.", "Spins are opposed in all of the Co–Co pairs at 3.19 Å.", "This is the lowest state found from nine collinear starts. The list's distances and energies, per Co, are from rougher runs with fewer k-points, on the structure relaxed from parallel spins. With the full k-points, and relaxed only where that promised a gain, this state lies 3.6 meV per Co below parallel spins. The list leaves out further states, from −1.1 up.", "The electrons with a U may settle in several states, and this is the lowest that a search found in this cell."]}}